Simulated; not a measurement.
{"formula": "Ag3AsS4", "space_group": "Pmn2_1", "property": "elastic stiffness", "method": {"name": "r²SCAN, from the stresses under strains of about 1% with the atoms relaxed, at 0 K", "program": "dft", "known_error": "In our tests of r²SCAN on semiconductors and insulators without moments, the bulk modulus was typically 6% from the measured one (167 crystals), and the shear modulus 4%, mostly too high (57)."}, "notes": ["The constants are the independent ones, in Voigt's notation, with x along a and y in the plane of a and b.", "The first three moduli are a polycrystal's, as Hill's means of Reuss's and Voigt's bounds, and they give the sound speeds and the Debye temperature. The hydrostatic bulk modulus is a single crystal's, in the limit of zero pressure. The minimum conductivity is Cahill's estimate of what vibrations alone would carry in the same solid fully disordered, at high temperature, and isn't the crystal's.", "An elastically stable crystal can still have unstable vibrations.", "The remaining notes are on the crystal's structure and ground state.", "r²SCAN puts Cu's and Ag's filled d levels too high, so such a compound's gap is typically 0.6 to 1.1 eV too narrow, and can close."], "structure": {"cell": {"a": 7.818, "b": 6.987, "c": 6.613}, "sites": [["Ag", "2a", 0, 0.1499, 0], ["Ag", "4b", 0.2326, 0.3091, 0.4593], ["As", "2a", 0, 0.8141, 0.4786], ["S", "2a", 0, 0.1026, 0.6098], ["S", "2a", 0, 0.8133, 0.1478], ["S", "4b", 0.2293, 0.6589, 0.5833]], "relaxed_in": "r²SCAN", "starting_structure": "a measured one from the Crystallography Open Database"}, "values": {"bulk_modulus_GPa": 46.7, "shear_modulus_GPa": 12.1, "young_modulus_GPa": 33.5, "poisson_ratio": 0.38, "elastically_stable": true, "elastic_constants_GPa": {"C11": 62.6, "C12": 44.5, "C13": 26.8, "C22": 75.6, "C23": 46.2, "C33": 63.3, "C44": 11.1, "C55": 12.0, "C66": 11.5}, "density_g_per_cm3": 4.84, "hydrostatic_bulk_modulus_GPa": 44.9, "bulk_modulus_bounds_GPa": [44.9, 48.5], "shear_modulus_bounds_GPa": [11.8, 12.5], "universal_anisotropy_index": 0.4, "bulk_over_shear_modulus": 3.84, "young_moduli_along_x_y_z_GPa": [36.4, 29.7, 35.1], "linear_compressibilities_along_x_y_z_per_TPa": [11.4, -0.35, 11.2], "longitudinal_sound_speed_km_per_s": 3.6, "transverse_sound_speed_km_per_s": 1.58, "mean_sound_speed_km_per_s": 1.79, "debye_temperature_K": 188, "minimum_lattice_thermal_conductivity_W_per_m_K": 0.47}, "ground_state": {"method": "r²SCAN", "program": "dft", "energy_above_hull_meV_per_atom": 0, "magnetic_order": "none"}, "run_times": {"this_property": ["r²SCAN relaxation in a fixed cell for the elastic constants, 7 runs (16 atoms, 150 k-points): from 72 s (2 steps) to 4.3 min (6 steps) on 16 vCPUs, summing to 18 min.", "r²SCAN single point for the elastic constants (16 atoms, 150 k-points): 48 s on 4 vCPUs (Intel Xeon).", "Together these used 4.7 vCPU-hours."]}}